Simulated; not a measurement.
{"formula": "EuRu2Ge2", "space_group": "I4/mmm", "property": "surface energy and work function", "of": {"face": "(1 0 3)", "termination": "Ru, with Ge at 0.42 Å beneath it as cut"}, "method": {"name": "r²SCAN on a slab", "program": "dft", "known_error": "In our r²SCAN tests on four faces of Fe and Ni, work functions were 0.25 to 1.0 eV too low, and Fe's mean surface energy matched measurement; other magnets' are untested."}, "notes": ["The slab was started in the crystal's magnetic order, and no other was tried at the face.", "The surface stress is rough: in our test on one face of a metal, it went from 0.8 to 1.9 N/m with the mesh and the thickness.", "The moments are sizes, for each element's outermost atoms, however deep those lie. Each is within a sphere whose radius is about 0.4 of its atom's shortest bond, so a change in that bond at the face changes the value by that alone.", "The slab is bare and stoichiometric. A learned potential (PET-OMat) chose its cut and starting positions, from which r²SCAN relaxed it. A reconstruction may have been missed, and no other thickness was tried.", "The remaining notes are on the crystal's structure and ground state.", "r²SCAN puts Eu's filled 4f levels too high, which narrows the gap of a compound of divalent Eu or closes it, and its volume can be 5% too small.", "r²SCAN can choose the wrong magnetic order in a metal."], "structure": {"cell": {"a": 4.282, "c": 10.095}, "sites": [["Eu", "2a", 0, 0, 0], ["Ru", "4d", 0, 0.5, 0.25], ["Ge", "4e", 0, 0, 0.3633]], "relaxed_in": "r²SCAN", "starting_structure": "a calculated one from the Materials Project", "slab": {"atoms": 20, "thickness_A": 10.6, "surface_cell": {"a": 4.28, "b": 8.45, "gamma": 104.7}}}, "values": {"surface_energy_J_per_m2": 1.42, "work_function_eV": 4.06, "tensile_surface_stress_averaged_over_directions_N_per_m": 0.9, "outer_atoms_move_out_from_slab_middle_A": {"Ru": -0.16}, "moment_within_spheres_of_topmost_atoms_μB": {"Eu": 6.8}, "their_moment_within_spheres_in_the_crystal_μB": {"Eu": 6.75}}, "ground_state": {"method": "r²SCAN", "program": "dft", "energy_above_hull_meV_per_atom": 0, "magnetic_order": "ferromagnetic"}, "notes_on_the_results": {"notes": ["The cut breaks 17.2 Eu–Ru (3.31 Å), 11.4 Eu–Ge (3.33 Å), 5.7 Ru–Ge (2.43 Å), 5.7 Ru–Ru (3.03 Å) and 2.9 Ge–Ge (2.76 Å) bonds per nm², for the two new faces together."]}, "run_times": {"this_property": ["The learned potential PET-OMat, first guess at the structure, which DFT may not use (5 atoms): 7 s on 4 vCPUs (AMD EPYC).", "The learned potential PET-OMat, screening and relaxations of candidate slabs, 3 runs (at most 96 atoms): from 27 s (1 face) to 1.9 min (12 faces) on 16 vCPUs (AMD EPYC), summing to 2.8 min.", "r²SCAN relaxation in a fixed cell, 5 runs (spin-polarised, cell with vacuum): from 30 s (15 atoms, 81 k-points, 5 steps) to 2.4 min (30 atoms, 36 k-points, 4 steps) on 16 vCPUs (AMD EPYC), summing to 6.8 min.", "r²SCAN single point, 9 runs (spin-polarised): from 40 s (5 atoms, 2,873 k-points) to 1.7 min (15 atoms, 169 k-points, cell with vacuum) on 16 vCPUs (AMD EPYC), summing to 10 min.", "r²SCAN single point (5 atoms, 13×13×13 k-mesh, spin-polarised): 17 s on 4 vCPUs (AMD EPYC).", "Together these used 5.4 vCPU-hours.", "These runs were for 5 cuts of its faces together."]}}